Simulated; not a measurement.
{"material": "amorphous Si₇₇Mg₂₃ oxynitride with 68% N", "nominal_atomic_percent": {"Mg": 9.91, "N": 38.7, "O": 18.21, "Si": 33.18}, "how_its_cells_were_made": "The learned potential PET-MAD-S 1.6 cooled 6 melts of about 101 atoms (starting temperature 3800 to 4200 K) at 83 to 92 K/ps, with its pressure corrected to DFT's, to 45% of their starting temperature, and then to 300 K in a few ps. VASP, in r²SCAN+rVV10 without spin, then relaxed each glass's atoms and volume at 0 K. Springs kept the hot anions from pairing. So fast a quench leaves more disorder than a real glass has, and the composition may really crystallise or unmix.", "cell": "Number 1 of 6. One cell's values scatter about the glass's.", "atoms_in_the_cell": {"Mg": 10, "N": 40, "O": 18, "Si": 34}, "structure": {"method": "A learned potential's quench, last relaxed in r²SCAN+rVV10 by our DFT code.", "cubic_cell_side_angstrom": 10.511, "positions_angstrom": {"Mg": [[10.18, 6.27, 8.01], [4.0, 9.76, 5.17], [5.57, 7.71, 0.15], [1.18, 10.49, 10.04], [5.87, 2.18, 5.95], [4.46, 5.39, 9.03], [0.65, 4.41, 10.16], [1.19, 0.37, 7.12], [8.61, 0.68, 4.66], [7.41, 6.54, 2.99]], "N": [[8.34, 8.57, 2.47], [10.36, 10.47, 3.5], [9.91, 4.55, 6.5], [9.63, 5.47, 1.24], [2.72, 0.16, 8.44], [4.79, 4.57, 2.03], [4.85, 1.1, 1.37], [7.63, 3.73, 1.96], [1.74, 0.59, 1.37], [8.29, 8.96, 4.85], [8.68, 2.63, 4.63], [0.85, 9.34, 5.9], [4.04, 3.18, 5.14], [5.22, 5.45, 4.59], [2.59, 2.58, 2.94], [6.87, 0.25, 3.52], [3.55, 6.44, 0.19], [4.06, 0.75, 3.66], [0.23, 7.61, 3.95], [9.09, 3.55, 10.1], [1.17, 7.37, 1.58], [1.79, 4.73, 1.44], [6.96, 6.18, 0.96], [2.06, 0.96, 5.32], [1.37, 6.42, 6.04], [5.86, 7.93, 3.5], [0.63, 4.82, 3.64], [6.93, 3.83, 6.54], [10.39, 2.62, 1.96], [5.47, 0.71, 9.1], [7.14, 8.76, 7.75], [9.53, 7.7, 6.83], [1.69, 3.67, 6.05], [3.24, 6.69, 3.08], [3.68, 5.32, 7.19], [5.05, 0.24, 6.72], [6.75, 9.53, 0.42], [7.83, 5.04, 4.45], [6.01, 2.75, 3.7], [3.92, 7.75, 5.55]], "O": [[7.95, 1.92, 8.37], [2.32, 9.27, 3.59], [3.82, 2.63, 7.68], [5.88, 6.64, 9.02], [1.14, 3.46, 8.64], [10.28, 1.92, 7.0], [2.19, 8.71, 10.06], [8.63, 0.1, 6.69], [4.7, 8.82, 8.85], [9.58, 10.48, 0.96], [9.0, 7.99, 0.09], [6.3, 3.83, 10.08], [7.29, 1.59, 0.32], [10.25, 0.19, 8.77], [8.37, 6.26, 8.99], [2.58, 7.8, 7.82], [0.92, 6.31, 9.57], [6.89, 6.53, 6.57]], "Si": [[1.87, 7.78, 3.1], [5.6, 1.18, 3.0], [9.17, 3.71, 1.24], [7.1, 7.02, 8.1], [0.78, 4.95, 5.36], [9.21, 1.03, 7.91], [4.6, 7.03, 4.2], [6.54, 5.25, 5.66], [8.43, 8.93, 6.57], [0.33, 7.78, 5.77], [8.49, 6.43, 0.19], [4.84, 4.01, 3.77], [3.31, 3.82, 6.59], [5.81, 9.83, 8.03], [4.14, 1.06, 8.02], [3.07, 1.93, 4.46], [0.49, 3.36, 7.22], [7.6, 3.44, 3.62], [3.01, 6.78, 6.59], [8.49, 3.91, 5.74], [8.36, 9.27, 0.9], [0.12, 0.82, 1.95], [3.21, 1.12, 2.06], [3.1, 9.03, 8.69], [1.25, 3.53, 2.59], [7.03, 9.1, 3.59], [6.35, 4.57, 1.1], [7.65, 2.77, 9.77], [1.27, 10.21, 4.55], [6.02, 0.56, 0.19], [9.56, 8.84, 3.63], [1.95, 7.14, 0.01], [0.5, 5.87, 2.17], [3.39, 5.59, 1.68]]}}, "density": {"method": "The volume that VASP's r²SCAN+rVV10 gave after the learned potential's quench.", "known_error": "It was 4% from the measured density (root mean square) in 45 oxide glasses and dense films.", "g_per_cm3": 2.93}, "thermal_conductivity": {"method": "Calculated by the harmonic theory of Allen and Feldman, in r²SCAN+rVV10 without spin, by our plane-wave PAW DFT code. That relaxed the cell's atoms again at its volume, to 0.003 eV/Å, and found its force constants by perturbation theory, at 500 eV and Γ. They were interpolated to 4×4×4 wavevectors, with the long-ranged forces of the Born charges. A mode's diffusivity sums its couplings to the others by the heat flux, and we gave that sum's delta function a Gaussian's standard deviation of 1.6 meV, which is four spacings of the lower half of the modes. The modes have Bose–Einstein statistics, and the structure is frozen at every temperature. Anharmonicity, the long free paths of sound waves, any electrons' heat and a film's interfaces are left out.", "known_error": "It usually reads low, and it failed its check on films. For about 55 bulk oxide glasses at room temperature, it gave a median 0.8 of the measured value, and 0.65 to 1.1 for eight in ten. About a quarter of those were measured as diffusivities, which we multiplied by our own heat capacities. For 19 oxide and nitride films the median was 0.8 too, but that range was 0.5 to 1.6, and it predicted the changes between one laboratory's films no better than assuming none. In–Zn and In–Ga–Zn oxides read 0.45 to 0.75, and no oxide of Hf or Zr could be checked. Other temperatures are nearly unchecked, and the cold values can be much lower still, as Si₃N₄'s was at 100 K.", "cautions": ["Some of these results are doubtful; see the notes after them."], "at_300_k_w_per_m_k": 1.21, "along_x_y_and_z_at_300_k_w_per_m_k": [1.26, 1.24, 1.13], "by_temperature_w_per_m_k": {"100 K": 0.47, "150 K": 0.741, "200 K": 0.946, "250 K": 1.1, "300 K": 1.21, "400 K": 1.36, "500 K": 1.45, "600 K": 1.51}, "notes_on_the_results": {"cautions": ["In this cell, halving or doubling the Gaussian changes the value at 100 K by 11%."]}}, "dielectric_response": {"method": "Perturbation theory in r²SCAN+rVV10 by our DFT code, on a shifted 2×2×2 mesh, with the ions' part from the harmonic modes at Γ. One soft mode can dominate that part in a cell.", "known_error": "These weren't themselves checked against measurements. In 356 oxide cells both constants were a median 2% above those of a method in VASP, whose static constant erred by about 25% against measured oxides. That one was 1.6 to 1.8 times too high for five of nine films with much La or Zr, and only 0.4 to 0.6 of the four highest measured constants, those of Nb₂O₅, SrTa₂O₆, LaLuO₃ and a bismuth borate.", "electronic_dielectric_constant": 3.6, "static_dielectric_constant": 8.93, "mean_born_charges_e": {"Mg": 2.12, "N": -2.31, "O": -1.97, "Si": 3.14}}, "run_times": ["r²SCAN+rVV10 relaxation, perturbation theory with a field and Allen–Feldman sums in our DFT code (102 atoms): 370 s on 16 vCPUs (AMD EPYC)."]}